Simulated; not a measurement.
{"series": "Fluorite oxides with 2 Y on cation sites and 2 Ta on cation sites, in a cell of 32 formula units, as a (001) film at -2% strain", "what_changes": "the host", "about": "These values are gathered from the members' own records, and the series may have further members that aren't given here. A pair of members is compared in the methods that have both. The methods disagree on it if two put it in opposite orders, each by more than any stated margin, and it's otherwise too close to tell if one is within that margin. Signs are counted likewise. A percentage is null where the mean size is within the margin. Agreement between methods doesn't show that they're right.", "quantities": [{"quantity": "the monoclinic (P2₁/c) phase's energy over that of the polar phase in the film's named orientation, in meV per formula unit", "methods_and_checks": ["DFT, from structures that the learned potential PET-MAD proposed. Each semilocal functional has its own relaxations, and any other method is a single point on those of r²SCAN+rVV10. A film is a bulk cell, strained from its own composition's stress-free polar phase. This phase takes its lowest orientation on that plane in r²SCAN+rVV10, while the polar one that it's set against isn't turned. The other methods mostly keep that orientation, which needn't be their lowest. The nearest checks against measurements follow, for r²SCAN+rVV10. The tetragonal phase's energy over the monoclinic's at 0 K, against the heats of that change in hot HfO2 and ZrO2: 28% too high on 2 values (mark 30%); the change is 98% off. This missed our marks. Whether the dopants with which one lab found a high remanent polarisation (Y, La, Sr, Ba, Nd, Sm and Er) favour polar over monoclinic HfO2, at 6.25%, more than those with a low one (Al, Ga, In, Mg, Co and Ni): 42 of 42 pairs go the right way. This met our marks. The order within either group wasn't tested. Which way HfO2's phases move with more Y, Sr, Ba, Mg or Ce, against experiment: 5 of 6 go the right way. This met our marks. The wrong one is Mg's."], "members": [{"member": "Hf0.5Zr0.5O2", "r²SCAN+rVV10": -23.3, "r²SCAN": -39.1, "PBEsol": -39.3, "LDA": -26.3, "HSE06": -45.5}, {"member": "HfO2", "r²SCAN+rVV10": -28.2, "r²SCAN": -44.3, "PBEsol": -43.7, "LDA": -32.0, "HSE06": -48.7}, {"member": "ZrO2", "r²SCAN+rVV10": -20.1, "r²SCAN": -35.2, "PBEsol": -36.2, "LDA": -22.3, "HSE06": -42.7}], "agreement": {"margin": 2.0, "all methods": {"on_each_member's_sign": {"agree": 3, "disagree": 0}, "on_each_pair's_order": {"agree": 3, "disagree": 0}}, "r²SCAN against r²SCAN+rVV10": {"on_each_member's_sign": {"agree": 3, "disagree": 0}, "on_each_pair's_order": {"agree": 3, "disagree": 0}, "mean_difference": -15.7, "mean_absolute_difference_as_percent_of_the_mean_size": 65.6, "mean_absolute_difference_in_changes_between_members_as_percent_of_their_mean_size": 12.3}, "PBEsol against r²SCAN+rVV10": {"on_each_member's_sign": {"agree": 3, "disagree": 0}, "on_each_pair's_order": {"agree": 3, "disagree": 0}, "mean_difference": -15.9, "mean_absolute_difference_as_percent_of_the_mean_size": 66.5, "mean_absolute_difference_in_changes_between_members_as_percent_of_their_mean_size": 7.4}, "LDA against r²SCAN+rVV10": {"on_each_member's_sign": {"agree": 3, "disagree": 0}, "on_each_pair's_order": {"agree": 3, "disagree": 0}, "mean_difference": -3.0, "mean_absolute_difference_as_percent_of_the_mean_size": 12.6, "mean_absolute_difference_in_changes_between_members_as_percent_of_their_mean_size": 19.8}, "HSE06 against r²SCAN+rVV10": {"on_each_member's_sign": {"agree": 3, "disagree": 0}, "on_each_pair's_order": {"agree": 3, "disagree": 0}, "mean_difference": -21.8, "mean_absolute_difference_as_percent_of_the_mean_size": 91.2, "mean_absolute_difference_in_changes_between_members_as_percent_of_their_mean_size": 25.9}}}, {"quantity": "the tetragonal (P4₂/nmc) phase's energy over that of the polar phase in the film's named orientation, in meV per formula unit", "methods_and_checks": ["DFT, from structures that the learned potential PET-MAD proposed. Each semilocal functional has its own relaxations, and any other method is a single point on those of r²SCAN+rVV10. A film is a bulk cell, strained from its own composition's stress-free polar phase. This phase takes its lowest orientation on that plane in r²SCAN+rVV10, while the polar one that it's set against isn't turned. The other methods mostly keep that orientation, which needn't be their lowest. The nearest checks against measurements follow, for r²SCAN+rVV10. The tetragonal phase's energy over the monoclinic's at 0 K, against the heats of that change in hot HfO2 and ZrO2: 28% too high on 2 values (mark 30%); the change is 98% off. This missed our marks. Whether the dopants with which one lab found a high remanent polarisation (Y, La, Sr, Ba, Nd, Sm and Er) favour polar over monoclinic HfO2, at 6.25%, more than those with a low one (Al, Ga, In, Mg, Co and Ni): 42 of 42 pairs go the right way. This met our marks. The order within either group wasn't tested. Which way HfO2's phases move with more Y, Sr, Ba, Mg or Ce, against experiment: 5 of 6 go the right way. This met our marks. The wrong one is Mg's."], "members": [{"member": "Hf0.5Zr0.5O2", "note": "Its own record lists a doubt. Of the Hf and Zr that could have eight bonds in the tetragonal cell, fewer keep them in r²SCAN (29%) than in r²SCAN+rVV10 (100%). So that cell has distorted there, and part of the difference between the functionals is one of structure.", "r²SCAN+rVV10": 26.4, "PBEsol": 24.8, "LDA": 11.6, "HSE06": 24.6}, {"member": "HfO2", "note": "Its own record lists a doubt. The cell that is listed as tetragonal is so only on average. It has distorted with the cell's own period, and only 36% of the Hf and Zr that could have eight bonds keep them. An undistorted tetragonal phase would lie higher.", "r²SCAN+rVV10": 41.2, "r²SCAN": 35.7, "PBEsol": 36.6, "LDA": 39.1, "HSE06": 25.3}, {"member": "ZrO2", "r²SCAN+rVV10": 5.0, "r²SCAN": 9.2, "PBEsol": 5.2, "LDA": -13.5, "HSE06": 11.1}]}, {"quantity": "the best-oriented polar phase's energy over that of the polar phase in the film's named orientation, in meV per formula unit", "methods_and_checks": ["DFT, from structures that the learned potential PET-MAD proposed. Each semilocal functional has its own relaxations, and any other method is a single point on those of r²SCAN+rVV10. A film is a bulk cell, strained from its own composition's stress-free polar phase. This phase takes its lowest orientation on that plane in r²SCAN+rVV10, while the polar one that it's set against isn't turned. The other methods mostly keep that orientation, which needn't be their lowest. The nearest checks against measurements follow, for r²SCAN+rVV10. The tetragonal phase's energy over the monoclinic's at 0 K, against the heats of that change in hot HfO2 and ZrO2: 28% too high on 2 values (mark 30%); the change is 98% off. This missed our marks. Whether the dopants with which one lab found a high remanent polarisation (Y, La, Sr, Ba, Nd, Sm and Er) favour polar over monoclinic HfO2, at 6.25%, more than those with a low one (Al, Ga, In, Mg, Co and Ni): 42 of 42 pairs go the right way. This met our marks. The order within either group wasn't tested. Which way HfO2's phases move with more Y, Sr, Ba, Mg or Ce, against experiment: 5 of 6 go the right way. This met our marks. The wrong one is Mg's."], "members": [{"member": "Hf0.5Zr0.5O2", "r²SCAN+rVV10": -23.3, "r²SCAN": -21.5, "PBEsol": -22.2, "LDA": -23.9, "HSE06": -26.5}, {"member": "HfO2", "r²SCAN+rVV10": -23.7, "r²SCAN": -22.2, "PBEsol": -22.7, "LDA": -24.2, "HSE06": -32.9}, {"member": "ZrO2", "r²SCAN+rVV10": -23.0, "r²SCAN": -21.5, "PBEsol": -21.9, "LDA": -24.0, "HSE06": -20.5}], "agreement": {"margin": 2.0, "all methods": {"on_each_member's_sign": {"agree": 3, "disagree": 0}, "on_each_pair's_order": {"agree": 0, "disagree": 0, "too_close_to_tell": 3}}, "r²SCAN against r²SCAN+rVV10": {"on_each_member's_sign": {"agree": 3, "disagree": 0}, "on_each_pair's_order": {"agree": 0, "disagree": 0, "too_close_to_tell": 3}, "mean_difference": 1.6, "mean_absolute_difference_as_percent_of_the_mean_size": 6.9, "mean_absolute_difference_in_changes_between_members_as_percent_of_their_mean_size": null}, "PBEsol against r²SCAN+rVV10": {"on_each_member's_sign": {"agree": 3, "disagree": 0}, "on_each_pair's_order": {"agree": 0, "disagree": 0, "too_close_to_tell": 3}, "mean_difference": 1.07, "mean_absolute_difference_as_percent_of_the_mean_size": 4.6, "mean_absolute_difference_in_changes_between_members_as_percent_of_their_mean_size": null}, "LDA against r²SCAN+rVV10": {"on_each_member's_sign": {"agree": 3, "disagree": 0}, "on_each_pair's_order": {"agree": 0, "disagree": 0, "too_close_to_tell": 3}, "mean_difference": -0.7, "mean_absolute_difference_as_percent_of_the_mean_size": 3.0, "mean_absolute_difference_in_changes_between_members_as_percent_of_their_mean_size": null}, "HSE06 against r²SCAN+rVV10": {"on_each_member's_sign": {"agree": 3, "disagree": 0}, "on_each_pair's_order": {"agree": 0, "disagree": 0, "too_close_to_tell": 3}, "mean_difference": -3.3, "mean_absolute_difference_as_percent_of_the_mean_size": 21.3, "mean_absolute_difference_in_changes_between_members_as_percent_of_their_mean_size": null}}}, {"quantity": "the polar phase's gap, in eV", "methods_and_checks": ["DFT, from structures that the learned potential PET-MAD proposed. Each semilocal functional has its own relaxations, and any other method is a single point on those of r²SCAN+rVV10. A film is a bulk cell, strained from its own composition's stress-free polar phase. The gap counts a defect's level. The nearest checks against measurements follow. The HSE06 gap, against a film of Hf0.5Zr0.5O2: 6% too high on 1 value (mark 10%). This met our marks."], "members": [{"member": "Hf0.5Zr0.5O2", "r²SCAN+rVV10": 4.2, "r²SCAN": 4.2, "PBEsol": 3.68, "LDA": 3.68, "HSE06": 5.34}, {"member": "HfO2", "r²SCAN+rVV10": 4.24, "r²SCAN": 4.24, "PBEsol": 3.72, "LDA": 3.71, "HSE06": 5.39}, {"member": "ZrO2", "r²SCAN+rVV10": 4.16, "r²SCAN": 4.16, "PBEsol": 3.64, "LDA": 3.64, "HSE06": 5.28}], "agreement": {"margin": 0.03, "all methods": {"on_each_member's_sign": {"agree": 3, "disagree": 0}, "on_each_pair's_order": {"agree": 2, "disagree": 0, "too_close_to_tell": 1}}, "r²SCAN against r²SCAN+rVV10": {"on_each_member's_sign": {"agree": 3, "disagree": 0}, "on_each_pair's_order": {"agree": 3, "disagree": 0}, "mean_difference": 0.0, "mean_absolute_difference_as_percent_of_the_mean_size": 0.0, "mean_absolute_difference_in_changes_between_members_as_percent_of_their_mean_size": 0.0}, "PBEsol against r²SCAN+rVV10": {"on_each_member's_sign": {"agree": 3, "disagree": 0}, "on_each_pair's_order": {"agree": 3, "disagree": 0}, "mean_difference": -0.52, "mean_absolute_difference_as_percent_of_the_mean_size": 12.4, "mean_absolute_difference_in_changes_between_members_as_percent_of_their_mean_size": 0.0}, "LDA against r²SCAN+rVV10": {"on_each_member's_sign": {"agree": 3, "disagree": 0}, "on_each_pair's_order": {"agree": 2, "disagree": 0, "too_close_to_tell": 1}, "mean_difference": -0.523, "mean_absolute_difference_as_percent_of_the_mean_size": 12.5, "mean_absolute_difference_in_changes_between_members_as_percent_of_their_mean_size": 12.5}, "HSE06 against r²SCAN+rVV10": {"on_each_member's_sign": {"agree": 3, "disagree": 0}, "on_each_pair's_order": {"agree": 3, "disagree": 0}, "mean_difference": 1.14, "mean_absolute_difference_as_percent_of_the_mean_size": 27.1, "mean_absolute_difference_in_changes_between_members_as_percent_of_their_mean_size": 37.5}}}, {"quantity": "the barrier to uniform reversal by the tetragonal structure, in meV per formula unit", "methods_and_checks": ["DFT, from structures that the learned potential PET-MAD proposed. Each semilocal functional has its own relaxations, and any other method is a single point on those of r²SCAN+rVV10. A film is a bulk cell, strained from its own composition's stress-free polar phase. A barrier is its top over the starting state, so it leaves out the larger climb from any lower structure on the way. Barriers have no measured values. The nearest checks against measurements follow, for r²SCAN+rVV10. The steepest slope of a uniform reversal's energy against its polarisation, on the route where it's least, against the coercive fields along c of (111) HfO2 films with Ce, Y or Zr: 7.7 times as large on 5 values (mark 50%). This missed our marks. Films switch by nuclei and moving walls."], "members": [{"member": "Hf0.5Zr0.5O2", "r²SCAN+rVV10": 53.4, "r²SCAN": 53.8, "PBEsol": 49.5, "LDA": 45.3, "HSE06": 49.5}, {"member": "HfO2", "r²SCAN+rVV10": 75.2, "r²SCAN": 91.7, "PBEsol": 87.8, "LDA": 63.7, "HSE06": 68.0}, {"member": "ZrO2", "r²SCAN+rVV10": 41.8, "r²SCAN": 41.4, "PBEsol": 36.3, "LDA": 31.4, "HSE06": 38.6}], "agreement": {"margin": 2.0, "all methods": {"on_each_member's_sign": {"agree": 3, "disagree": 0}, "on_each_pair's_order": {"agree": 3, "disagree": 0}}, "r²SCAN against r²SCAN+rVV10": {"on_each_member's_sign": {"agree": 3, "disagree": 0}, "on_each_pair's_order": {"agree": 3, "disagree": 0}, "mean_difference": 5.5, "mean_absolute_difference_as_percent_of_the_mean_size": 10.2, "mean_absolute_difference_in_changes_between_members_as_percent_of_their_mean_size": 50.6}, "PBEsol against r²SCAN+rVV10": {"on_each_member's_sign": {"agree": 3, "disagree": 0}, "on_each_pair's_order": {"agree": 3, "disagree": 0}, "mean_difference": 1.07, "mean_absolute_difference_as_percent_of_the_mean_size": 12.9, "mean_absolute_difference_in_changes_between_members_as_percent_of_their_mean_size": 54.2}, "LDA against r²SCAN+rVV10": {"on_each_member's_sign": {"agree": 3, "disagree": 0}, "on_each_pair's_order": {"agree": 3, "disagree": 0}, "mean_difference": -10.0, "mean_absolute_difference_as_percent_of_the_mean_size": 17.6, "mean_absolute_difference_in_changes_between_members_as_percent_of_their_mean_size": 10.2}, "HSE06 against r²SCAN+rVV10": {"on_each_member's_sign": {"agree": 3, "disagree": 0}, "on_each_pair's_order": {"agree": 3, "disagree": 0}, "mean_difference": -4.77, "mean_absolute_difference_as_percent_of_the_mean_size": 8.4, "mean_absolute_difference_in_changes_between_members_as_percent_of_their_mean_size": 12.0}}}, {"quantity": "the barrier to uniform reversal across the cation planes, in meV per formula unit", "methods_and_checks": ["DFT, from structures that the learned potential PET-MAD proposed. Each semilocal functional has its own relaxations, and any other method is a single point on those of r²SCAN+rVV10. A film is a bulk cell, strained from its own composition's stress-free polar phase. A barrier is its top over the starting state, so it leaves out the larger climb from any lower structure on the way. Barriers have no measured values. The nearest checks against measurements follow, for r²SCAN+rVV10. The steepest slope of a uniform reversal's energy against its polarisation, on the route where it's least, against the coercive fields along c of (111) HfO2 films with Ce, Y or Zr: 7.7 times as large on 5 values (mark 50%). This missed our marks. Films switch by nuclei and moving walls."], "members": [{"member": "Hf0.5Zr0.5O2", "r²SCAN+rVV10": 126.9, "r²SCAN": 138.2, "PBEsol": 127.7, "LDA": 126.2, "HSE06": 151.9}, {"member": "HfO2", "r²SCAN+rVV10": 141.4, "r²SCAN": 152.7, "PBEsol": 140.8, "LDA": 139.4, "HSE06": 161.5}, {"member": "ZrO2", "r²SCAN+rVV10": 116.1, "r²SCAN": 124.8, "PBEsol": 119.9, "LDA": 121.3, "HSE06": 144.0}], "agreement": {"margin": 2.0, "all methods": {"on_each_member's_sign": {"agree": 3, "disagree": 0}, "on_each_pair's_order": {"agree": 3, "disagree": 0}}, "r²SCAN against r²SCAN+rVV10": {"on_each_member's_sign": {"agree": 3, "disagree": 0}, "on_each_pair's_order": {"agree": 3, "disagree": 0}, "mean_difference": 10.4, "mean_absolute_difference_as_percent_of_the_mean_size": 8.1, "mean_absolute_difference_in_changes_between_members_as_percent_of_their_mean_size": 10.3}, "PBEsol against r²SCAN+rVV10": {"on_each_member's_sign": {"agree": 3, "disagree": 0}, "on_each_pair's_order": {"agree": 3, "disagree": 0}, "mean_difference": 1.33, "mean_absolute_difference_as_percent_of_the_mean_size": 1.4, "mean_absolute_difference_in_changes_between_members_as_percent_of_their_mean_size": 17.4}, "LDA against r²SCAN+rVV10": {"on_each_member's_sign": {"agree": 3, "disagree": 0}, "on_each_pair's_order": {"agree": 3, "disagree": 0}, "mean_difference": 0.833, "mean_absolute_difference_as_percent_of_the_mean_size": 2.1, "mean_absolute_difference_in_changes_between_members_as_percent_of_their_mean_size": 28.5}, "HSE06 against r²SCAN+rVV10": {"on_each_member's_sign": {"agree": 3, "disagree": 0}, "on_each_pair's_order": {"agree": 3, "disagree": 0}, "mean_difference": 24.3, "mean_absolute_difference_as_percent_of_the_mean_size": 19.0, "mean_absolute_difference_in_changes_between_members_as_percent_of_their_mean_size": 30.8}}}, {"quantity": "the barrier on the lowest free path found, in meV per formula unit", "methods_and_checks": ["DFT, from structures that the learned potential PET-MAD proposed. Each semilocal functional has its own relaxations, and any other method is a single point on those of r²SCAN+rVV10. A film is a bulk cell, strained from its own composition's stress-free polar phase. A barrier is its top over the starting state, so it leaves out the larger climb from any lower structure on the way. On a free path the rows of atoms needn't reverse in step, so its barrier depends on the cell's size. The main method is r²SCAN+rVV10. The other methods have only the saddle that is highest in the main one. Barriers have no measured values. The nearest checks against measurements follow, for r²SCAN+rVV10. The steepest slope of a uniform reversal's energy against its polarisation, on the route where it's least, against the coercive fields along c of (111) HfO2 films with Ce, Y or Zr: 7.7 times as large on 5 values (mark 50%). This missed our marks. Films switch by nuclei and moving walls."], "members": [{"member": "Hf0.5Zr0.5O2", "note": "Its own record lists a doubt. In PET-MAD the free path passes through a structure 39 meV per formula unit below both polar states. The barrier that is given counts from the start, and the climb out of that structure is larger.", "r²SCAN+rVV10": 32.9, "r²SCAN": 32.8, "PBEsol": 30.8, "LDA": 34.6, "HSE06": 35.8}, {"member": "HfO2", "note": "Its own record lists a doubt. In PET-MAD the free path passes through a structure 50 meV per formula unit below both polar states. The barrier that is given counts from the start, and the climb out of that structure is larger.", "r²SCAN+rVV10": 33.8, "r²SCAN": 33.4, "PBEsol": 30.9, "LDA": 34.0, "HSE06": 35.7}, {"member": "ZrO2", "r²SCAN+rVV10": 30.1, "r²SCAN": 31.1, "PBEsol": 29.8, "LDA": 31.6, "HSE06": 35.1}], "agreement": {"margin": 2.0, "all methods": {"on_each_member's_sign": {"agree": 3, "disagree": 0}, "on_each_pair's_order": {"agree": 0, "disagree": 0, "too_close_to_tell": 3}}, "r²SCAN against r²SCAN+rVV10": {"on_each_member's_sign": {"agree": 3, "disagree": 0}, "on_each_pair's_order": {"agree": 1, "disagree": 0, "too_close_to_tell": 2}, "mean_difference": 0.167, "mean_absolute_difference_as_percent_of_the_mean_size": 1.5, "mean_absolute_difference_in_changes_between_members_as_percent_of_their_mean_size": 37.8}, "PBEsol against r²SCAN+rVV10": {"on_each_member's_sign": {"agree": 3, "disagree": 0}, "on_each_pair's_order": {"agree": 0, "disagree": 0, "too_close_to_tell": 3}, "mean_difference": -1.77, "mean_absolute_difference_as_percent_of_the_mean_size": 5.5, "mean_absolute_difference_in_changes_between_members_as_percent_of_their_mean_size": 70.3}, "LDA against r²SCAN+rVV10": {"on_each_member's_sign": {"agree": 3, "disagree": 0}, "on_each_pair's_order": {"agree": 2, "disagree": 0, "too_close_to_tell": 1}, "mean_difference": 1.13, "mean_absolute_difference_as_percent_of_the_mean_size": 3.5, "mean_absolute_difference_in_changes_between_members_as_percent_of_their_mean_size": 40.5}, "HSE06 against r²SCAN+rVV10": {"on_each_member's_sign": {"agree": 3, "disagree": 0}, "on_each_pair's_order": {"agree": 0, "disagree": 0, "too_close_to_tell": 3}, "mean_difference": 3.27, "mean_absolute_difference_as_percent_of_the_mean_size": 10.1, "mean_absolute_difference_in_changes_between_members_as_percent_of_their_mean_size": 83.8}}}, {"quantity": "the polarisation that reverses by the tetragonal structure, in μC/cm²", "methods_and_checks": ["DFT, from structures that the learned potential PET-MAD proposed. Each semilocal functional has its own relaxations, and any other method is a single point on those of r²SCAN+rVV10. A film is a bulk cell, strained from its own composition's stress-free polar phase. The nearest checks against measurements follow, for r²SCAN+rVV10. The polarisation by the tetragonal route, against spontaneous ones inferred from Y-doped HfO2 films: 12% off on 3 values (mark 20%). This met our marks. That polarisation, against √3 times the remanent one of (111) HfO2 films with Ce, Y or Zr: 2.1 times as large on 5 values (mark 20%); the changes are 46% off; 2 of 2 go the right way. This missed our marks. A remanent value counts only the part of a film that is polar and switches."], "members": [{"member": "Hf0.5Zr0.5O2", "r²SCAN+rVV10": 59.3, "r²SCAN": 57.6, "PBEsol": 59.5, "LDA": 60.8}, {"member": "HfO2", "r²SCAN+rVV10": 59.6, "r²SCAN": 57.9, "PBEsol": 59.6, "LDA": 61.4}, {"member": "ZrO2", "r²SCAN+rVV10": 59.6, "r²SCAN": 57.9, "PBEsol": 59.9, "LDA": 60.8}], "agreement": {"margin": 0.3, "all methods": {"on_each_member's_sign": {"agree": 3, "disagree": 0}, "on_each_pair's_order": {"agree": 0, "disagree": 0, "too_close_to_tell": 3}}, "r²SCAN against r²SCAN+rVV10": {"on_each_member's_sign": {"agree": 3, "disagree": 0}, "on_each_pair's_order": {"agree": 0, "disagree": 0, "too_close_to_tell": 3}, "mean_difference": -1.7, "mean_absolute_difference_as_percent_of_the_mean_size": 2.9, "mean_absolute_difference_in_changes_between_members_as_percent_of_their_mean_size": null}, "PBEsol against r²SCAN+rVV10": {"on_each_member's_sign": {"agree": 3, "disagree": 0}, "on_each_pair's_order": {"agree": 0, "disagree": 0, "too_close_to_tell": 3}, "mean_difference": 0.167, "mean_absolute_difference_as_percent_of_the_mean_size": 0.3, "mean_absolute_difference_in_changes_between_members_as_percent_of_their_mean_size": null}, "LDA against r²SCAN+rVV10": {"on_each_member's_sign": {"agree": 3, "disagree": 0}, "on_each_pair's_order": {"agree": 0, "disagree": 0, "too_close_to_tell": 3}, "mean_difference": 1.5, "mean_absolute_difference_as_percent_of_the_mean_size": 2.5, "mean_absolute_difference_in_changes_between_members_as_percent_of_their_mean_size": null}}}, {"quantity": "the polarisation that reverses across the cation planes, in μC/cm²", "methods_and_checks": ["DFT, from structures that the learned potential PET-MAD proposed. Each semilocal functional has its own relaxations, and any other method is a single point on those of r²SCAN+rVV10. A film is a bulk cell, strained from its own composition's stress-free polar phase. The nearest checks against measurements follow, for r²SCAN+rVV10. The polarisation by the tetragonal route, against spontaneous ones inferred from Y-doped HfO2 films: 12% off on 3 values (mark 20%). This met our marks. That polarisation, against √3 times the remanent one of (111) HfO2 films with Ce, Y or Zr: 2.1 times as large on 5 values (mark 20%); the changes are 46% off; 2 of 2 go the right way. This missed our marks. A remanent value counts only the part of a film that is polar and switches."], "members": [{"member": "Hf0.5Zr0.5O2", "r²SCAN+rVV10": 66.1, "r²SCAN": 67.1, "PBEsol": 66.2, "LDA": 67.0}, {"member": "HfO2", "r²SCAN+rVV10": 66.9, "r²SCAN": 67.9, "PBEsol": 66.9, "LDA": 67.4}, {"member": "ZrO2", "r²SCAN+rVV10": 65.0, "r²SCAN": 66.0, "PBEsol": 65.3, "LDA": 66.3}], "agreement": {"margin": 0.3, "all methods": {"on_each_member's_sign": {"agree": 3, "disagree": 0}, "on_each_pair's_order": {"agree": 3, "disagree": 0}}, "r²SCAN against r²SCAN+rVV10": {"on_each_member's_sign": {"agree": 3, "disagree": 0}, "on_each_pair's_order": {"agree": 3, "disagree": 0}, "mean_difference": 1.0, "mean_absolute_difference_as_percent_of_the_mean_size": 1.5, "mean_absolute_difference_in_changes_between_members_as_percent_of_their_mean_size": 0.0}, "PBEsol against r²SCAN+rVV10": {"on_each_member's_sign": {"agree": 3, "disagree": 0}, "on_each_pair's_order": {"agree": 3, "disagree": 0}, "mean_difference": 0.133, "mean_absolute_difference_as_percent_of_the_mean_size": 0.2, "mean_absolute_difference_in_changes_between_members_as_percent_of_their_mean_size": 15.8}, "LDA against r²SCAN+rVV10": {"on_each_member's_sign": {"agree": 3, "disagree": 0}, "on_each_pair's_order": {"agree": 3, "disagree": 0}, "mean_difference": 0.9, "mean_absolute_difference_as_percent_of_the_mean_size": 1.4, "mean_absolute_difference_in_changes_between_members_as_percent_of_their_mean_size": 42.1}}}]}